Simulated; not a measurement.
{"formula": "TiNiBi", "space_group": "Pmma", "property": "one free layer's structure and bands, and the energy to peel it off the crystal", "method": {"name": "r²SCAN+rVV10", "program": "dft", "known_error": "In our tests its exfoliation energies lay within the wide scatter of measurements for three crystals and 35% under the one measurement for a fourth, and of gapless layers only graphene has been compared, whose work function it put 0.3 eV too low."}, "notes": ["The layer's values leave out spin–orbit coupling.", "The layer was relaxed with about 14 Å of vacuum between its images, keeping its symmetry, and wasn't tested for distortions or unstable vibrations. Its cell is converged to about 0.3% by its stress, with any steps made between relaxations in fixed cells.", "The space group and the ground state are the bulk crystal's, as are the sizes of the errors in the later notes, though their warnings about the method hold for the layer too."], "caution": "Some of these results are doubtful; see the notes after them.", "values": {"exfoliation_energy_meV_per_Å2": 30.5, "exfoliation_energy_meV_per_atom": 61, "exfoliation_energy_from_a_better_stacking_meV_per_Å2": 31.6, "layer_band_gap_eV": 0.0, "layer_states_at_fermi_level_per_eV_per_atom": 0.62, "layer_work_function_eV": 4.08, "layer_magnetic_order": "none", "layer_thickness_between_outermost_nuclei_Å": 6.68, "layer_strain_when_freed_percent": {"least": -1.3, "greatest": 0.8}, "layer_spacing_in_the_crystal_Å": 9.95, "shortest_contact_between_layers_Å": 3.81}, "structure": {"free_layer": {"layer_group_in_its_standard_setting": "pmma", "cell": {"a": 3.135, "b": 3.817, "gamma": 90.0}, "columns": ["element", "x", "y", "height_Å"], "atoms": [["Ti", 0.0, 0.75, -1.313], ["Ti", 0.0, 0.25, 1.313], ["Ni", 0.5, 0.25, -0.703], ["Ni", 0.5, 0.75, 0.703], ["Bi", 0.5, 0.25, -3.34], ["Bi", 0.5, 0.75, 3.34]], "relaxed_in": "r²SCAN+rVV10"}, "bulk_crystal": {"cell": {"a": 3.868, "b": 3.11, "c": 9.953}, "sites": [["Ti", "2e", 0.25, 0, 0.1318], ["Ni", "2f", 0.25, 0.5, 0.9308], ["Bi", "2f", 0.25, 0.5, 0.665]], "relaxed_in": "r²SCAN+rVV10", "starting_structure": "a calculated one from the Alexandria database"}}, "ground_state": {"method": "r²SCAN+rVV10", "program": "dft", "energy_above_hull_meV_per_atom": 55, "magnetic_order": "none"}, "notes_on_the_results": {"notes": ["By an estimate from runs of rigid layers, the crystal would gain 1.1 meV/Å² by sliding its layers to another stacking.", "The shortest contact between the crystal's layers is Bi–Bi, which may be partly a chemical bond, unlike those in the van der Waals crystals of our tests."]}, "run_times": {"this_property": ["r²SCAN+rVV10 single point, 18 runs (6 atoms): from 8 s to 37 s (both of those: 1,764 k-points) on 16 vCPUs (AMD EPYC), summing to 6.0 min.", "r²SCAN+rVV10 single point, 2 runs (6 atoms, cell with vacuum): 18 s (270 k-points) and 24 s (252 k-points) on 4 vCPUs (AMD EPYC).", "r²SCAN+rVV10 relaxation in a fixed cell, 5 runs (6 atoms, 252 k-points, cell with vacuum): from 11 s (3 steps) to 21 s (5 steps) on 16 vCPUs (AMD EPYC), summing to 72 s.", "r²SCAN+rVV10 single point with band energies (6 atoms, 270 k-points, bands at 196 k-points, cell with vacuum): 15 s on 16 vCPUs (AMD EPYC).", "Together these used 2.0 vCPU-hours."]}}